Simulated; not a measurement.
{"material": "amorphous Mg₀.₈Hf₀.₂O₀.₈₇N₀.₂₂ on Ge", "family": "amorphous insulators on silicon, germanium and other cubic channels", "design": {"channel": "Ge", "host": "Mg", "guest": "Hf", "share": 0.2, "nitrogen": 0.2}, "what": "one cell of amorphous Mg₀.₈Hf₀.₂O₀.₈₇N₀.₂₂", "formula": "Hf12Mg48N14O51", "method": "Quenched from the melt with the learned potential PET-MAD, which also gave the vibrations, and relaxed with its cell in r²SCAN (our DFT code). The gap with vibrations is from one snapshot, so its difference from the gap at rest is noisy. A gap is at Γ. It passes over one filled level for every 20 anions, and up to as many empty ones that are spread over fewer than ten atoms. The optical permittivity is from r²SCAN in VASP.", "check_against_measurements": {"summary": "This method failed its check, against internal photoemission from one group on 12 channels and photoemission from seven groups on silicon. Between channels, a change in the insulator's conduction edge over the channel's valence edge was 0.68 eV off (root mean square), where 0.5 was allowed and predicting no change gives 0.70. A change of insulator was 0.69 eV off for electrons, against 0.64, and 0.87 for holes, against 0.92. Without silica, both were about twice as far off as predicting no change. Against internal photoemission, the conduction edges of insulators other than silica lay 0.5 eV too low on silicon, on average, and 0.5 eV too high on germanium. Barriers for holes were 0.7 eV too high on average, and Al₂O₃'s and HfO₂'s on silicon 0.9 to 2.3 eV too high. Nine of the alloy channels weren't compared, SiGe among them. The channel's gap, which the barrier for electrons subtracts, is unchecked, as are the density, the permittivity and the bonds.", "properties": {}}, "caveats": ["By our own rule, a cell is partly crystallised if its cations' strongest Bragg peak is over half a perfect crystal's. Glassy ones have 0.15 to 0.4 of it, and some lie between.", "The hybrid's gaps of these glasses can miss those of real films by about 2 eV either way. Silica's is 9.9 eV against a measured 8.9 (Afanas'ev and Stesmans, 2000)."], "quench_ps": 14.4, "partly_crystallised": false, "density_g_cm3": 4.709, "optical_permittivity_zz": 3.631, "gap_ev": {"r2scan": 2.719, "hse06": 3.452, "dielectric_dependent_pbe0": 4.372, "dielectric_dependent_pbe0_with_vibrations": 4.142}, "cations": {"Hf": {"anions_around": 5.75, "median_bond_angstrom": 2.113}, "Mg": {"anions_around": 4.417, "median_bond_angstrom": 2.053}}, "largest_force_left_ev_angstrom": 0.052, "structure_from_learned_potential": {"lattice_angstrom": [[11.51, 0.0, 0.0], [0.0, 11.51, 0.0], [0.0, 0.0, 11.51]], "sites_fractional": [["Hf", 0.8881, 0.6578, 0.1376], ["O", 0.0093, 0.65, 0.2751], ["O", 0.652, 0.941, 0.0179], ["O", 0.4034, 0.805, 0.546], ["Mg", 0.6182, 0.3997, 0.85], ["N", 0.1018, 0.0598, 0.5961], ["O", 0.9551, 0.7288, 0.5339], ["Hf", 0.5842, 0.5196, 0.098], ["Mg", 0.2027, 0.1821, 0.001], ["Mg", 0.803, 0.6687, 0.5475], ["Mg", 0.7175, 0.8903, 0.613], ["O", 0.9983, 0.3337, 0.7015], ["O", 0.4913, 0.8654, 0.3179], ["Hf", 0.2198, 0.1587, 0.5085], ["N", 0.2633, 0.3029, 0.6041], ["Mg", 0.2109, 0.7963, 0.7891], ["O", 0.5152, 0.1639, 0.6494], ["N", 0.129, 0.2036, 0.3635], ["O", 0.1221, 0.0771, 0.1093], ["O", 0.7021, 0.9867, 0.7498], ["N", 0.0202, 0.9088, 0.3579], ["Mg", 0.705, 0.3248, 0.4981], ["O", 0.0697, 0.8032, 0.0973], ["Mg", 0.4251, 0.8072, 0.1736], ["O", 0.6415, 0.7273, 0.6212], ["Mg", 0.5815, 0.9323, 0.8627], ["Mg", 0.1647, 0.2998, 0.7601], ["O", 0.7607, 0.0319, 0.3067], ["Mg", 0.6444, 0.1452, 0.7587], ["O", 0.8394, 0.3241, 0.2779], ["Hf", 0.3159, 0.5472, 0.1533], ["Mg", 0.4716, 0.2699, 0.1863], ["O", 0.9083, 0.9666, 0.9748], ["Hf", 0.277, 0.6753, 0.5586], ["Mg", 0.0097, 0.6952, 0.6939], ["O", 0.3367, 0.6875, 0.782], ["Mg", 0.7067, 0.631, 0.8189], ["Mg", 0.2104, 0.5647, 0.7996], ["Mg", 0.3579, 0.3834, 0.9531], ["O", 0.4413, 0.9312, 0.7549], ["Mg", 0.6814, 0.7754, 0.0245], ["Mg", 0.1133, 0.0489, 0.2772], ["Mg", 0.9682, 0.2809, 0.3923], ["O", 0.4569, 0.3434, 0.8224], ["Mg", 0.8076, 0.4171, 0.1087], ["Mg", 0.5067, 0.0214, 0.0601], ["O", 0.042, 0.2533, 0.9587], ["Mg", 0.1102, 0.0453, 0.7772], ["O", 0.1465, 0.5691, 0.6305], ["Mg", 0.9641, 0.1748, 0.6269], ["O", 0.7337, 0.2671, 0.8453], ["Mg", 0.4699, 0.0009, 0.6027], ["N", 0.953, 0.5036, 0.0557], ["O", 0.2622, 0.5292, 0.4204], ["Mg", 0.0531, 0.4824, 0.2493], ["Mg", 0.4331, 0.7092, 0.9427], ["Mg", 0.0505, 0.6231, 0.4446], ["O", 0.6352, 0.1988, 0.4017], ["Hf", 0.7146, 0.2083, 0.2334], ["O", 0.3904, 0.2965, 0.3462], ["O", 0.8467, 0.2231, 0.5159], ["O", 0.5871, 0.7522, 0.8671], ["Mg", 0.4804, 0.7644, 0.7144], ["O", 0.8557, 0.955, 0.5324], ["Hf", 0.0124, 0.8321, 0.9309], ["N", 0.4193, 0.5401, 0.0112], ["Mg", 0.4202, 0.1827, 0.7955], ["Hf", 0.5981, 0.5513, 0.5739], ["O", 0.0834, 0.6739, 0.8521], ["O", 0.4572, 0.4817, 0.2345], ["Mg", 0.4781, 0.2152, 0.4816], ["O", 0.5396, 0.1128, 0.9051], ["N", 0.1608, 0.9217, 0.8926], ["O", 0.3686, 0.063, 0.4732], ["O", 0.6069, 0.5183, 0.7377], ["N", 0.7568, 0.4945, 0.5174], ["O", 0.5363, 0.6136, 0.4104], ["N", 0.6362, 0.3295, 0.1212], ["O", 0.8716, 0.5881, 0.7319], ["O", 0.8477, 0.7146, 0.9643], ["O", 0.2821, 0.709, 0.1959], ["Mg", 0.8561, 0.9824, 0.8105], ["Mg", 0.5755, 0.0117, 0.3343], ["N", 0.7538, 0.5605, 0.2065], ["Mg", 0.9115, 0.453, 0.6116], ["Mg", 0.1594, 0.4255, 0.5224], ["Mg", 0.3322, 0.9769, 0.8774], ["O", 0.3369, 0.2544, 0.0815], ["O", 0.562, 0.6982, 0.1287], ["O", 0.2563, 0.1445, 0.8377], ["Mg", 0.6618, 0.6968, 0.273], ["Mg", 0.9344, 0.5796, 0.8954], ["O", 0.2067, 0.4177, 0.8767], ["O", 0.8065, 0.1451, 0.093], ["O", 0.1585, 0.8014, 0.6329], ["O", 0.6103, 0.9669, 0.504], ["O", 0.7331, 0.764, 0.4178], ["Mg", 0.2399, 0.2854, 0.2453], ["O", 0.1894, 0.7393, 0.4223], ["Mg", 0.0933, 0.4085, 0.0122], ["Mg", 0.2151, 0.9279, 0.0722], ["Hf", 0.1304, 0.789, 0.2641], ["Mg", 0.6697, 0.1971, 0.99], ["O", 0.4073, 0.5503, 0.5908], ["N", 0.1883, 0.4314, 0.1603], ["Mg", 0.9735, 0.1156, 0.032], ["N", 0.0026, 0.4533, 0.4295], ["Mg", 0.342, 0.9036, 0.3995], ["O", 0.533, 0.3814, 0.5254], ["Mg", 0.5566, 0.7897, 0.4609], ["Hf", 0.4203, 0.4685, 0.4062], ["Mg", 0.7513, 0.0845, 0.4777], ["Hf", 0.8425, 0.8793, 0.3423], ["N", 0.8, 0.8126, 0.1867], ["O", 0.6881, 0.5156, 0.9589], ["O", 0.5541, 0.1139, 0.1954], ["O", 0.9493, 0.1152, 0.7832], ["O", 0.9532, 0.855, 0.7532], ["Hf", 0.0291, 0.9015, 0.544], ["N", 0.3891, 0.8941, 0.0228], ["Mg", 0.8292, 0.4854, 0.356], ["O", 0.2415, 0.9286, 0.2586], ["Mg", 0.4114, 0.3915, 0.666], ["Mg", 0.7904, 0.9703, 0.1009], ["Mg", 0.9131, 0.2699, 0.8397]]}, "structure_after_r2scan": {"lattice_angstrom": [[11.29, 0.021, -0.009], [0.021, 11.701, 0.087], [-0.009, 0.087, 11.534]], "sites_fractional": [["Hf", 0.8976, 0.6504, 0.1383], ["O", 0.0158, 0.6413, 0.2809], ["O", 0.6553, 0.9391, 0.0189], ["O", 0.4077, 0.8116, 0.5479], ["Mg", 0.614, 0.4032, 0.8454], ["N", 0.1009, 0.0637, 0.597], ["O", 0.9518, 0.7356, 0.5338], ["Hf", 0.5919, 0.5173, 0.0944], ["Mg", 0.2022, 0.1829, 0.0024], ["Mg", 0.8018, 0.6661, 0.5551], ["Mg", 0.7227, 0.8904, 0.6198], ["O", 0.9961, 0.333, 0.7043], ["O", 0.495, 0.8706, 0.3193], ["Hf", 0.2195, 0.1611, 0.5065], ["N", 0.2653, 0.3011, 0.6026], ["Mg", 0.2095, 0.7969, 0.7918], ["O", 0.5151, 0.1644, 0.6497], ["N", 0.1286, 0.2015, 0.3589], ["O", 0.1244, 0.0729, 0.1083], ["O", 0.7008, 0.9899, 0.7505], ["N", 0.0254, 0.9059, 0.3607], ["Mg", 0.7062, 0.3246, 0.4892], ["O", 0.0715, 0.7979, 0.1008], ["Mg", 0.4212, 0.8123, 0.1817], ["O", 0.6414, 0.724, 0.6268], ["Mg", 0.5814, 0.9353, 0.8653], ["Mg", 0.1661, 0.299, 0.7599], ["O", 0.7627, 0.0268, 0.3038], ["Mg", 0.6459, 0.1471, 0.7592], ["O", 0.835, 0.3242, 0.2851], ["Hf", 0.3181, 0.546, 0.1522], ["Mg", 0.4735, 0.2707, 0.1827], ["O", 0.9092, 0.9654, 0.9801], ["Hf", 0.2816, 0.687, 0.5722], ["Mg", 0.003, 0.7049, 0.6955], ["O", 0.3295, 0.6856, 0.7555], ["Mg", 0.6863, 0.6311, 0.8018], ["Mg", 0.2025, 0.5648, 0.7945], ["Mg", 0.3538, 0.3874, 0.9535], ["O", 0.4389, 0.9325, 0.7564], ["Mg", 0.6922, 0.7772, 0.0266], ["Mg", 0.1165, 0.0455, 0.2766], ["Mg", 0.9687, 0.2824, 0.396], ["O", 0.4527, 0.3414, 0.8238], ["Mg", 0.8183, 0.411, 0.1204], ["Mg", 0.5096, 0.0205, 0.062], ["O", 0.0401, 0.2551, 0.9646], ["Mg", 0.1106, 0.0449, 0.779], ["O", 0.1416, 0.574, 0.6228], ["Mg", 0.9615, 0.1771, 0.6332], ["O", 0.7315, 0.2705, 0.8436], ["Mg", 0.4725, 0.0033, 0.6052], ["N", 0.9454, 0.5053, 0.0439], ["O", 0.2477, 0.4966, 0.38], ["Mg", 0.0953, 0.4837, 0.286], ["Mg", 0.4517, 0.7182, 0.9709], ["Mg", 0.0516, 0.6242, 0.4595], ["O", 0.6351, 0.1934, 0.4001], ["Hf", 0.7166, 0.2051, 0.2319], ["O", 0.3936, 0.2914, 0.342], ["O", 0.8452, 0.2211, 0.5185], ["O", 0.5866, 0.7573, 0.8661], ["Mg", 0.4816, 0.7709, 0.7203], ["O", 0.8554, 0.9562, 0.5317], ["Hf", 0.0088, 0.8301, 0.9359], ["N", 0.4188, 0.5424, 0.0086], ["Mg", 0.418, 0.1848, 0.7956], ["Hf", 0.5926, 0.5513, 0.5607], ["O", 0.0811, 0.6761, 0.8494], ["O", 0.4642, 0.4774, 0.23], ["Mg", 0.4785, 0.2163, 0.4825], ["O", 0.5394, 0.1121, 0.9057], ["N", 0.1603, 0.9198, 0.8937], ["O", 0.3689, 0.0642, 0.4735], ["O", 0.5816, 0.5152, 0.7265], ["N", 0.7548, 0.4943, 0.5157], ["O", 0.5321, 0.6165, 0.4035], ["N", 0.6406, 0.3309, 0.1176], ["O", 0.8623, 0.5946, 0.7258], ["O", 0.8546, 0.7197, 0.969], ["O", 0.2845, 0.7058, 0.195], ["Mg", 0.8546, 0.9853, 0.8178], ["Mg", 0.5753, 0.0165, 0.3368], ["N", 0.7545, 0.5576, 0.2042], ["Mg", 0.9125, 0.4517, 0.6103], ["Mg", 0.1651, 0.4288, 0.5262], ["Mg", 0.3319, 0.9777, 0.8805], ["O", 0.3373, 0.2543, 0.0795], ["O", 0.561, 0.6995, 0.1227], ["O", 0.2529, 0.1447, 0.8387], ["Mg", 0.6596, 0.6914, 0.2733], ["Mg", 0.9202, 0.5835, 0.8907], ["O", 0.2023, 0.4193, 0.8711], ["O", 0.8081, 0.1445, 0.0928], ["O", 0.1553, 0.8089, 0.6344], ["O", 0.6127, 0.9655, 0.507], ["O", 0.7313, 0.7584, 0.4193], ["Mg", 0.2407, 0.2835, 0.2388], ["O", 0.1976, 0.7248, 0.4242], ["Mg", 0.0881, 0.4111, 0.0112], ["Mg", 0.2138, 0.9247, 0.0732], ["Hf", 0.1335, 0.7833, 0.2685], ["Mg", 0.6674, 0.2027, 0.9894], ["O", 0.3896, 0.5416, 0.5678], ["N", 0.1899, 0.431, 0.1516], ["Mg", 0.9739, 0.1135, 0.0304], ["N", 0.0024, 0.452, 0.4412], ["Mg", 0.3456, 0.9079, 0.4023], ["O", 0.5336, 0.3807, 0.5189], ["Mg", 0.5607, 0.7941, 0.4616], ["Hf", 0.4146, 0.46, 0.3967], ["Mg", 0.7531, 0.0827, 0.4767], ["Hf", 0.8423, 0.8727, 0.3441], ["N", 0.8051, 0.8071, 0.1896], ["O", 0.6815, 0.5239, 0.9452], ["O", 0.5558, 0.1158, 0.1928], ["O", 0.9483, 0.1175, 0.7907], ["O", 0.9444, 0.8575, 0.7562], ["Hf", 0.0281, 0.9079, 0.5443], ["N", 0.3917, 0.8941, 0.0257], ["Mg", 0.8366, 0.488, 0.3568], ["O", 0.2463, 0.9223, 0.2598], ["Mg", 0.4164, 0.3956, 0.6654], ["Mg", 0.7911, 0.97, 0.109], ["Mg", 0.9125, 0.2724, 0.8442]]}, "run_times": ["r²SCAN and HSE06 on the channel's crystal in our DFT code (8 atoms): 44 s on 16 vCPUs (Intel Xeon).", "melt, quench and vibrations of the glass with PET-MAD, 6 runs (125 atoms): 2,542 to 2,784 s each on 4 vCPUs (AMD EPYC).", "r²SCAN relaxation of the glass in our DFT code, 6 runs (125 atoms): 129 to 485 s each on 16 vCPUs (AMD EPYC).", "levels of the glass in our DFT code, once with HSE06 and twice with dielectric-dependent PBE0, 6 runs (125 atoms): 447 to 777 s each on 16 vCPUs (AMD EPYC, Intel Xeon).", "melt and quench of the insulator on the channel with PET-MAD, 10 runs (259 atoms): 1,091 to 1,619 s each on 16 vCPUs (AMD EPYC).", "r²SCAN relaxation of the stack in our DFT code, 10 runs (259 atoms): 233 to 690 s each on 16 vCPUs (AMD EPYC, Intel Xeon)."]}